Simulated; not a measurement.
{"formula": "CrNbSe4", "space_group": "P-6m2", "property": "magnetic moments under pressure", "method": {"name": "r²SCAN+rVV10, from cells of slightly less and more volume with the shape and atoms relaxed, at 0 K", "program": "dft", "known_error": "In our tests of r²SCAN on three strongly magnetic metals, the net moment's fall with pressure was within 12% of the measured one in two of them, but three times too small in YFe₂, and in 29 crystals whose d ln m/d ln V was 1 or more, another meta-GGA found no magnetic order in half, and typically differed by a factor of two in the rest."}, "notes": ["Its molecules, chains or layers are only weakly bound to one another, so the modulus, and any slope per GPa, is rough.", "The remaining notes are on the crystal's structure and ground state.", "Without a U, r²SCAN+rVV10 can turn an insulating sulfide or selenide with moments into a metal, as r²SCAN did GaV₄S₈ in our tests, though most such metals had no gap in HSE06 either.", "r²SCAN+rVV10 can give a metal moments that are too large, or that the real one lacks, and can choose the wrong order."], "caution": "The crystal's structure or ground state is in some doubt; see the notes after the results.", "structure": {"cell": {"a": 3.419, "c": 12.787}, "sites": [["Cr", "1a", 0, 0, 0], ["Nb", "1d", "1/3", "2/3", 0.5], ["Se", "2g", 0, 0, 0.3682], ["Se", "2h", "1/3", "2/3", 0.12]], "relaxed_in": "r²SCAN+rVV10", "starting_structure": "a calculated one from the Open Quantum Materials Database"}, "values": {"log_moment_slope_with_log_volume": 0.51, "hydrostatic_bulk_modulus_GPa": 33.4}, "ground_state": {"method": "r²SCAN+rVV10", "program": "dft", "energy_above_hull_meV_per_atom": 112, "magnetic_order": "antiferromagnetic"}, "notes_on_the_results": {"notes": ["With 2% less and more volume (steps of 0.02 in ln V), and the shape and atoms relaxed, in the same magnetic order, the pressure changes by +0.76 and −0.57 GPa, which is a bulk modulus of 33.4 GPa. Each 1% of volume changes a by 0.13% and c by 0.75%.", "The integral of the spin density's size, which is 0.66 μB per atom, changes by −1.11% when squeezed and by +0.93% when stretched, so d ln m/d ln V is 0.51.", "The remaining notes are on the crystal's structure and ground state.", "In its magnetic order, a distortion shifts atoms by up to 0.03 Å, which is averaged out in the structure that is given."]}, "run_times": {"this_property": ["r²SCAN+rVV10 relaxation in a fixed cell, 9 runs (24 atoms, 192 k-points, spin-polarised): from 2.1 min (3 steps) to 10 min (5 steps) on 16 vCPUs, summing to 48 min."]}}